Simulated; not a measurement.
{"formula": "PbMn(SeO4)2", "space_group": "R32", "property": "effective masses", "method": {"name": "r²SCAN+U without spin–orbit coupling or phonons, as the bare bands' conductivity masses, averaged over each edge's carriers at 300 K", "program": "The DFT code and BoltzTraP2 26.3.1"}, "notes": ["A carrier's mass is the harmonic mean over directions.", "The distance to the next band is the least at one k-point, among the states within 0.1 eV of the edge.", "A density-of-states mass is that of one band with both spins which would hold as many carriers.", "Spin–orbit coupling on its heavy atoms can change the masses markedly.", "The moments are held in their order, which a real crystal may have lost at 300 K. Another order, even of nearly the same energy, can halve or double a heavy mass.", "These masses can depend strongly on the U, and with the same U two codes differed by a quarter in one of our tests. Real carriers in such a crystal may hop as small polarons, which are left out.", "Coordinates of k are in the reciprocal axes of the conventional cell.", "The remaining notes are on the crystal's structure and ground state.", "In our tests on oxides of divalent Mn or Ni, the gap in r²SCAN with a U was mostly too narrow, by up to 1.8 eV.", "With spin–orbit coupling a gap in r²SCAN+U is usually too narrow, so it needn't be nearer the real one than the gap without.", "r²SCAN+U can choose the wrong magnetic order, or give one to a crystal that really has none."], "caution": "Some of these results are doubtful; see the notes after them.", "values": {"electron_mass_mₑ": 0.66, "electron_masses_by_direction_mₑ": {"in the ab plane": 0.57, "along c": 0.98}, "electron_density_of_states_mass_mₑ": 0.42, "effective_density_of_conduction_states_at_300_K_per_cm3": 6.8e+18, "conduction_bottom_at": "zone-boundary point k = (0, 0, 1.5)", "distance_to_the_next_conduction_band_of_its_spin_eV": 1.17, "distance_to_the_conduction_bottom_of_the_other_spin_eV": 0.23, "hole_mass_mₑ": 4.7, "hole_masses_by_direction_mₑ": {"in the ab plane": 4.0, "along c": 7.2}, "hole_density_of_states_mass_mₑ": 5.6, "effective_density_of_valence_states_at_300_K_per_cm3": 3.3e+20, "valence_top_at": "zone-boundary point k = (0, 0.5, 1)", "distance_to_the_next_valence_band_of_its_spin_eV": 0.08, "distance_to_the_valence_top_of_the_other_spin_eV": 0.94}, "structure": {"cell": {"a": 4.971, "c": 22.818}, "sites": [["Pb", "3a", 0, 0, 0], ["Mn", "3b", 0, 0, 0.5], ["Se", "6c", 0, 0, 0.2497], ["O", "6c", 0, 0, 0.3222], ["O", "18f", 0.001, 0.3173, 0.2286]], "relaxed_in": "r²SCAN+U (U = 1.7 eV on Mn)", "starting_structure": "a calculated one from the Alexandria database"}, "ground_state": {"method": "r²SCAN+U", "program": "dft", "energy_above_hull_meV_per_atom": 95, "magnetic_order": "ferromagnetic", "kind_of_order_is_decided_in_this_method": false}, "notes_on_the_results": {"notes": ["The remaining notes are on the crystal's structure and ground state.", "The magnetic order is undecided, since the lowest states are too close to rank with confidence.", "The gap depends on the order: in r²SCAN+U and on the same k-points, another state, with opposed spins and no net moment, has a gap that is 0.13 eV wider."], "on_the_method": {"known_error": "We have no test on magnets or on bands as narrow as its holes', whose masses depend strongly on the functional and the U, and whose real carriers often hop as small polarons."}}, "run_times": {"this_property": ["r²SCAN+U single point with band energies, 5 runs (12 atoms, 256 k-points, spin-polarised): from 21 s (bands at 42 k-points) to 88 s (bands at 320 k-points) on 16 vCPUs (Intel Xeon), summing to 3.7 min.", "BoltzTraP2, band interpolation and Boltzmann transport (12 atoms, 4 bands, 305 irreducible k-points): 4 s on 4 vCPUs (AMD EPYC).", "Together these used 60 vCPU-minutes."]}}